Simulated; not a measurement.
{"formula": "Hf3ZrRh2", "space_group": "P4/mmm", "property": "plasma frequency and Fermi velocity", "method": {"name": "r²SCAN", "program": "The DFT code and BoltzTraP2 26.3.1", "known_error": "In our tests on 28 metals, its plasma frequencies missed the measured ones by 13% in the median and were mostly too high, most of all in the magnets Fe and FeSn, at 1.7 and 2.6 times the measured."}, "notes": ["BoltzTraP2 interpolated the bands from 424 irreducible k-points. The sums over the Fermi surface are at 300 K, without spin–orbit coupling. The plasma frequency is Drude's, unscreened. All electrons are taken to have one mean free path λ, which isn't calculated. Correlations that make electrons heavier are left out."], "structure": {"cell": {"a": 3.283, "c": 10.529}, "sites": [["Hf", "1a", 0, 0, 0], ["Hf", "2g", 0, 0, 0.3035], ["Zr", "1d", 0.5, 0.5, 0.5], ["Rh", "2h", 0.5, 0.5, 0.1475]], "relaxed_in": "r²SCAN", "starting_structure": "a calculated one from the Alexandria database"}, "values": {"plasma_frequency_eV": 4.13, "rms_fermi_velocity_1e5_m_per_s": 4.29, "resistivity_times_mean_free_path_1e-16_ohm_m2": 13.2, "lowest_plasma_frequency_eV": 2.99, "highest_plasma_frequency_eV": 4.59, "resistivity_times_mean_free_path_along_best_axis_1e-16_ohm_m2": 10.8, "resistivity_times_mean_free_path_along_worst_axis_1e-16_ohm_m2": 23.5}, "ground_state": {"method": "r²SCAN", "program": "dft", "energy_above_hull_meV_per_atom": 29, "magnetic_order": "none"}, "notes_on_the_results": {"notes": ["The plasma frequency is 4.59 eV in the ab plane and 2.99 along c, with a root mean square of 4.13. On their own k-mesh, these sums have 0.67 states per eV and atom at the Fermi level.", "The resistivity times λ is 10.8 × 10⁻¹⁶ Ω m² in the ab plane and 23.5 along c, with a harmonic mean of 13.2.", "The remaining notes are on the crystal's structure and ground state.", "Another structure of this formula, one from OQMD in space group P4mm, lies 18 meV per atom below the crystal."]}, "run_times": {"this_property": ["r²SCAN single point with band energies, 2 runs (6 atoms, 392 k-points): 12 s (bands at 72 k-points) and 20 s (bands at 180 k-points) on 4 vCPUs (AMD EPYC).", "r²SCAN single point with band energies, 3 runs (6 atoms, 392 k-points): from 11 s (bands at 320 k-points) to 13 s (bands at 424 k-points) on 16 vCPUs (AMD EPYC), summing to 36 s.", "BoltzTraP2, band interpolation and Boltzmann transport, 3 runs (6 atoms, 6 bands): from 4 s (72 irreducible k-points) to 5 s (424 irreducible k-points) on 4 vCPUs (AMD EPYC), summing to 13 s.", "Together these used 13 vCPU-minutes."]}}